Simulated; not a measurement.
{"formula": "C2H6ClCuSe", "space_group": "P2_1/c", "property": "spin–orbit splittings at the band edges", "method": {"name": "r²SCAN with spin–orbit coupling", "program": "dft", "known_error": "In our tests on 11 semiconductors with no atom heavier than tellurium, r²SCAN's split-off energies were typically 5% under the measured ones (in Carrier and Wei, arXiv:cond-mat/0403409), while its gaps are usually too narrow, and its spin splittings have had only one test against measurement (Sakano et al., arXiv:1205.3005)."}, "notes": ["The bands, and so the gap, were made self-consistent with spin–orbit coupling, with no atom moved.", "The crystal has an inversion, which with time reversal keeps every level twofold, so no band's spins are split.", "Coordinates of k are in the reciprocal axes of the conventional cell.", "The remaining notes are on the crystal's structure and ground state.", "r²SCAN binds monovalent Cu in halides too weakly against divalent Cu and the metal, by 0.3 to 0.5 eV for each Cu atom in our tests against measurement. So it makes the real CuCl, CuBr and CuI unstable, and halides with less Cu too stable.", "r²SCAN+rVV10 puts Cu's and Ag's filled d levels too high, so such a compound's gap is typically 0.6 to 1.1 eV too narrow, and can close."], "structure": {"cell": {"a": 7.011, "b": 6.712, "c": 10.865, "beta": 93.98}, "sites": [["Cu", "4e", -0.0041, 0.053, 0.1214], ["C", "4e", 0.2291, 0.1191, 0.3947], ["C", "4e", 0.382, 0.125, 0.7065], ["H", "4e", 0.109, 0.0967, 0.4514], ["H", "4e", 0.2769, 0.5221, 0.859], ["H", "4e", 0.3553, 0.5038, 0.1469], ["H", "4e", 0.3436, 0.1999, 0.4458], ["H", "4e", 0.4457, 0.2467, 0.6572], ["H", "4e", 0.4695, 0.0847, 0.7895], ["Se", "4e", 0.1338, 0.2096, 0.7589], ["Cl", "4e", 0.2381, 0.6314, 0.5299]], "relaxed_in": "r²SCAN+rVV10", "starting_structure": "a calculated one from the Materials Project"}, "values": {"r²SCAN_gap_without_the_coupling_eV": 2.89, "r²SCAN_gap_with_the_coupling_eV": 2.88, "valence_top_at": "near k = (0.5, 0.25, 0)", "conduction_bottom_at": "Γ", "valence_spin_splitting_meV": 0, "valence_spin_splitting_coefficient_α_eV_Å": 0, "conduction_spin_splitting_meV": 0, "conduction_spin_splitting_coefficient_α_eV_Å": 0}, "ground_state": {"method": "r²SCAN+rVV10", "program": "dft", "energy_above_hull_meV_per_atom": 66, "magnetic_order": "none"}, "notes_on_the_results": {"notes": ["Without the coupling, neither edge is a threefold level that lies clear of the other bands, so no split-off energy is given."]}, "run_times": {"this_property": ["r²SCAN single point, 2 runs (44 atoms): 8 s (24 k-points) and 16 s (90 k-points) on 16 vCPUs (AMD EPYC).", "r²SCAN single point with band energies, 2 runs (44 atoms, 24 k-points): 11 s (bands at 22 k-points) and 19 s (bands at 69 k-points) on 16 vCPUs (AMD EPYC).", "r²SCAN+SOC single point with band energies (44 atoms, 24 k-points, with a search for the band edges over many further k-points): 26 s on 16 vCPUs (AMD EPYC).", "Together these used 21 vCPU-minutes."]}}